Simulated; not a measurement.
{"formula": "Ca2BN2H", "space_group": "Pnma", "property": "surface energy and band edges", "of": {"face": "(1 0 0)", "termination": "Ca, with H at 0.13 Å beneath it as cut"}, "method": {"name": "r²SCAN on a slab, with HSE06 for the band edges that are marked so", "program": "dft", "known_error": "In our tests on ten faces, ionisation energies were on average 0.4 eV off in HSE06 and 0.8 in r²SCAN, and up to 1.1 and 1.7 too low (MgO), and seven faces' affinities 0.3 and 0.4 eV off on average, and up to 0.9 and 1.2; the surface energy is untested."}, "notes": ["The band edges are the crystal's own, and leave out the face's states in the gap.", "The cut breaks 11.0 Ca–H (2.37 to 2.47 Å) and 11.0 Ca–N (2.62 Å) bonds per nm², for the two new faces together.", "The slab is bare and stoichiometric. A learned potential (PET-OMat) chose its cut and starting positions, from which r²SCAN relaxed it, with its middle held. A reconstruction may have been missed.", "The remaining notes are on the crystal's structure and ground state.", "The gap in r²SCAN is typically 20 to 30% too narrow, by our tests."], "structure": {"cell": {"a": 9.158, "b": 3.654, "c": 9.953}, "sites": [["Ca", "4c", 0.0264, 0.25, 0.1557], ["Ca", "4c", 0.1768, 0.25, 0.5241], ["B", "4c", 0.2344, 0.25, 0.8236], ["N", "4c", 0.1525, 0.25, 0.9359], ["N", "4c", 0.321, 0.25, 0.7171], ["H", "4c", 0.4592, 0.25, 0.104]], "relaxed_in": "r²SCAN", "starting_structure": "a measured one from the Crystallography Open Database", "slab": {"atoms": 72, "thickness_A": 27.5, "surface_cell": {"a": 3.65, "b": 9.95, "gamma": 90.0}}}, "values": {"surface_energy_J_per_m2": 1.06, "ionisation_energy_eV": 3.58, "electron_affinity_eV": 0.16, "ionisation_energy_hse06_eV": 3.98, "electron_affinity_hse06_eV": -0.26, "gap_at_face_eV": 2.07, "empty_surface_states_below_conduction_bottom_eV": 1.35, "tensile_surface_stress_averaged_over_directions_N_per_m": -0.7, "outer_atoms_move_out_from_slab_middle_A": {"Ca": -0.25}}, "ground_state": {"method": "r²SCAN", "program": "dft", "energy_above_hull_meV_per_atom": 0, "magnetic_order": "none"}, "run_times": {"this_property": ["The learned potential PET-OMat, first guess at the structure, which DFT may not use (24 atoms): 12 s on 4 vCPUs (Intel Xeon).", "The learned potential PET-OMat, screening and relaxations of candidate slabs, 3 runs (at most 128 atoms): from 2.7 min (1 face) to 8.8 min (14 faces) on 16 vCPUs, summing to 15 min.", "r²SCAN relaxation in a fixed cell, 6 runs (cell with vacuum): from 22 s (48 atoms, 10 k-points, 6 steps) to 47 s (144 atoms, 4 k-points, 5 steps) on 16 vCPUs (AMD EPYC), summing to 2.8 min.", "r²SCAN single point, 9 runs (cell with vacuum): from 12 s (48 atoms, 8 k-points) to 55 s (144 atoms, 6 k-points) on 16 vCPUs, summing to 3.8 min.", "r²SCAN single point, 3 runs (24 atoms, 54 k-points): 11 to 15 s each on 4 vCPUs, summing to 40 s.", "r²SCAN single point with band energies, 3 runs (cell with vacuum): from 43 s (72 atoms, 18 k-points, bands at 21 k-points) to 2.1 min (144 atoms, 6 k-points, bands at 12 k-points) on 16 vCPUs (AMD EPYC), summing to 3.7 min.", "r²SCAN single point with band energies, 2 runs (24 atoms, bands at 1 k-point): 10 s (20 k-points) and 13 s (32 k-points) on 4 vCPUs (AMD EPYC).", "HSE06 single point with band energies (24 atoms, 20 k-points, bands at 1 k-point): 15 s on 16 vCPUs (AMD EPYC).", "HSE06 single point, 3 runs (cell with vacuum): from 55 s (48 atoms, 8 k-points) to 3.1 min (96 atoms, 4 k-points) on 16 vCPUs, summing to 5.0 min.", "Together these used 8.2 vCPU-hours.", "These runs were for 3 cuts of its faces together."]}}